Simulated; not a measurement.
{"property": "core-level binding energies and their shifts (XPS)", "surface": "amorphous SiO₂ with 4.1 OH per nm²", "species": "What this step leaves on the surface.", "step": "First ligand exchange, on amorphous SiO₂ with 4.1 OH per nm²: SiH₂(NHtBu)₂ binds at O–H and loses NHtBu as tBuNH₂", "equation": "O–H* + SiH₂(NHtBu)₂ → O–SiH₂(NHtBu)* + tBuNH₂", "notation": "A star marks what is bound to the surface. NHtBu is tert-butylamido.", "molecules": ["SiH₂(NHtBu)₂, bis(tert-butylamino)silane (BTBAS)", "tBuNH₂, tert-butylamine"], "structure_from": "r²SCAN+rVV10 in our DFT code relaxed it, after a search with a learned potential. In that functional the step's energy is -1.37 eV, where a negative one is downhill. That doesn't show that the step occurs, and the product may have lower forms.", "series": ["Core levels after a step on several surfaces: SiH₂(NHtBu)₂ binds at X–H and loses NHtBu as tBuNH₂, changing the surface", "Core levels after a step on amorphous SiO₂ with 4.1 OH per nm²: SiH₂L₂ binds at O–H and loses L as HL, changing the ligand L", "Core levels after a step on amorphous SiO₂ with 4.1 OH per nm²: SiH₂(NHtBu)₂ binds at O–H and loses L as HL, changing which ligand L reacts", "Core levels after a step on amorphous SiO₂ with 4.1 OH per nm²: SiH₂(NHtBu)₂ loses one NHtBu after another, the first as it arrives from the gas, changing the number of ligands already lost"], "slab": "The slab was cut from a glass that the learned potential PET-MAD-S 1.6 quenched from the melt, and that r²SCAN+rVV10 relaxed to zero stress. Its lower part is held, and the cut bonds there are capped with H or OH. That potential chose which silanols to condense, and annealed the top, and r²SCAN+rVV10 then chose among several forms. Here its cell has 60 O, 30 Si, 23 H, 4 C and N in all, on 1.45 nm², which makes 0.69 of the added species per nm². This is one patch of 1.5 nm² of one glass, whose sites differ from each other and from other patches'. It has strained small rings, and hollows about 5 Å deep. The clean face is metastable, as a rearranged form of a slab of 101 atoms lies about 1.6 eV lower in r²SCAN+rVV10.", "definition": "A binding energy is the energy that takes one electron out of that atom's core shell, with the other electrons relaxed and the nuclei held, as in the main line of an X-ray photoelectron spectrum (XPS). It counts from the clean face's vacuum level, with the substrate's own lines held where they are on the clean face, as spectra are aligned in practice. A measured spectrum counts from the sample's Fermi level, and so lies several eV lower, so it's the distances between the lines here, the substrate's included, that compare with one. A shift is this line less the other, so that a positive one is a higher binding energy. Its initial-state part is the change in the depth of the shell's Kohn–Sham level without a hole, and its final-state part is the rest, which is negative where the hole is better screened. Satellites, multiplets and vibrations are left out.", "method": "Plane-wave PAW DFT in VASP 6.6.1, in r²SCAN, HSE06 and PBEsol, all on that one structure, with a cutoff of 450 eV, real-space projectors, Gaussian smearing of 0.05 eV, the Γ point, and the Coulomb kernel cut off across the vacuum. The PAW files are O, Si_GW, H, C and N_GW. Each energy is the difference of two self-consistent total energies, with and without the hole (ΔSCF). The hole is spherical and has no spin, and the rest of the core is frozen. The runs have no spin. The electron leaves the slab. Our own classical correction turns the thin slab, with a hole in every cell, into a thick solid with one hole. It treats the hole as a charge in a layered dielectric (after Komsa and Pasquarello, Phys. Rev. Lett. 110, 095505, 2013), whose permittivity is the slab's own answer to a field in r²SCAN. With a hole the bands' fillings are held, with few or no empty bands, so VASP's warnings of too few bands and of their order are expected. The energy is minimised until a step gains under 3 meV, or for at most 16 steps (twice, if those still gain over 30), in PBEsol from the ground state's orbitals, and then in each other functional from the last one's. That aims at the state which grows out of the ground state, though where the hole pulls an empty level down, electrons can drift into it. Charges are Bader's, from critic2, and count the hole's own. They're only a rough guide to a shift, since a hole makes its atom's basin swell, and the border between two atoms of one element moves easily. So a species' gain of Bader electrons overstates what the hole draws from the slab, most of all where its atom is bonded to the surface. A bond here is a distance within about 0.4 Å of the sum of two covalent radii. For H that is 0.3 Å, so a line's fragment may be named without an H that bridges to the surface.", "scale": "The calculation gives only differences, so each functional is made to match one measured line of each element, which no shift depends on: Si 2p3/2 at 107.1 eV in SiH4 gas (our estimate from the 107.3 eV that Ozaki et al., 2016 give for Si 2p, which we take for the doublet's centre); N 1s at 405.52 eV in NH3 gas (as given by Jana and Herbert, 2023); C 1s at 290.84 eV in CH4 gas (as given by Wang and Chong, 2025); O 1s at 539.9 eV in H2O gas (as given by Ozaki et al., 2016).", "known_errors": "Our lab check was on OH, water and small molecules on oxides, half of them on TiO₂. r²SCAN missed 14 measured shifts between two lines of one element in one sample by 0.30 eV on average, or 11% of their mean size (HSE06 by 0.31 eV and PBEsol by 0.29 eV), and by 1.1 at most, and had the right sign in 14 of the 14 of 0.2 eV or more. It missed 4 distances between lines of unlike elements by 0.34 eV on average, or 0.16% (HSE06 by 0.26 eV and PBEsol by 0.53 eV), and by 0.5 at most. That met our own marks. It had no case like this one, with such a species on this sort of substrate, so these values' errors may be larger. On the molecules by which we chose the PAW files, r²SCAN's shifts differed on average from those of all-electron PySCF, whose whole core relaxes, by 0.18 eV for Si (7%; 6 molecules; 0.11 eV in the final-state part alone), 0.04 eV for N (1%; 8 molecules; 0.02 eV in the final-state part alone), 0.05 eV for C (1%; 10 molecules; 0.03 eV in the final-state part alone) and 0.03 eV for O (2%; 8 molecules; 0.05 eV in the final-state part alone). In tests on a few insulators and semiconductors, a line moved by 0.03 eV on average and 0.16 at most with the holes twice as far apart, at the same coverage (21 holes, in PBEsol); by 0.03 eV on average and 0.10 at most with a thicker slab (9 holes, in PBEsol); by 0.01 eV on average and 0.08 at most with a finer k-mesh (15 holes, in PBEsol); by 0.03 eV on average and 0.13 at most with a cutoff of 600 eV and exact projectors (9 holes, in r²SCAN). Between our thin slabs of one compound, the distance of the substrate's own lines from each other varies by up to about 0.4 eV (0.7 in SrTiO₃). No shift of a surface species from a free molecule was checked against measurements, and such a one also has the error of the face's vacuum level. The lines are for this coverage, and include the field of the species in the other cells. In three PBEsol tests outside metals, a quarter of the coverage moved a line by 0.14 to 0.37 eV, or 14 to 27% of the species' change to the vacuum level. A line also depends on its structure: bonds 0.02 Å shorter moved one molecule's Hf 4f by 0.22 eV.", "substrate": {"about": "Its own lines are of a hole on one atom near the clean slab's middle, which is only 5 Å under its outermost atoms, moved by their initial-state shifts to the mean of that element's atoms there.", "binding_energy_eV": {"Si 2p3/2": {"r²SCAN": 108.86, "HSE06": 108.91, "PBEsol": 108.59}, "O 1s": {"r²SCAN": 538.2, "HSE06": 538.17, "PBEsol": 538.16}}, "standard_deviation_of_those_atoms'_levels_in_r²SCAN_eV": {"Si": 0.18, "O": 0.16}, "electronic_permittivity_in_the_slab's_middle_in_r²SCAN": 2.3, "change_of_the_vacuum_level_from_the_clean_face's_in_r²SCAN_eV": -0.05}, "lines": [{"line": "Si 2p3/2", "atom": "Si1", "which_is": "Si in C4H12NSi, bonded to 2 H and N, and to O of the surface", "atoms_like_it_with_itself": 1, "bond_lengths_ang": {"H": [1.48, 1.48], "N": [1.75], "surface O": [1.64]}, "height_over_the_clean_face's_outermost_heavy_atom_ang": 0.7, "binding_energy_eV": {"r²SCAN": 107.46, "HSE06": 107.49, "PBEsol": 107.34}, "shifts": [{"from": "the substrate's own line", "eV": {"r²SCAN": -1.4, "HSE06": -1.42, "PBEsol": -1.24}, "initial-state_part_in_r²SCAN_eV": -1.37, "final-state_part_in_r²SCAN_eV": -0.03}, {"from": "free SiH2(NHtBu)2's Si bonded to 2 H and 2 N", "eV": {"r²SCAN": 1.19, "HSE06": 1.19, "PBEsol": 1.13}, "initial-state_part_in_r²SCAN_eV": 1.58, "final-state_part_in_r²SCAN_eV": -0.39}], "in_r²SCAN": {"bader_charge_without_and_with_the_hole_e": [2.89, 2.56], "species'_gain_of_bader_electrons_with_the_hole": 0.23, "correction_for_the_hole's_images_already_included_eV": 2.41}}, {"line": "N 1s", "atom": "N2", "which_is": "N in C4H12NSi, bonded to H, C and Si", "atoms_like_it_with_itself": 1, "bond_lengths_ang": {"H": [1.02], "C": [1.5], "Si": [1.75]}, "hydrogen_bonds": ["accepted from O, 1.73 Å from the H"], "height_over_the_clean_face's_outermost_heavy_atom_ang": -0.1, "binding_energy_eV": {"r²SCAN": 404.27, "HSE06": 404.29, "PBEsol": 404.34}, "shifts": [{"from": "free SiH2(NHtBu)2's N bonded to H, C and Si", "eV": {"r²SCAN": 0.71, "HSE06": 0.73, "PBEsol": 0.68}, "initial-state_part_in_r²SCAN_eV": 1.38, "final-state_part_in_r²SCAN_eV": -0.67}], "in_r²SCAN": {"bader_charge_without_and_with_the_hole_e": [-1.56, -1.37], "species'_gain_of_bader_electrons_with_the_hole": 0.13, "correction_for_the_hole's_images_already_included_eV": 2.36}}, {"line": "C 1s", "atom": "C3", "which_is": "C in C4H12NSi, bonded to N and 3 C", "atoms_like_it_with_itself": 1, "bond_lengths_ang": {"N": [1.5], "C": [1.52, 1.53, 1.53]}, "height_over_the_clean_face's_outermost_heavy_atom_ang": 0.5, "binding_energy_eV": {"r²SCAN": 291.58, "HSE06": 291.65, "PBEsol": 291.65}, "shifts": [{"from": "free SiH2(NHtBu)2's C bonded to N and 3 C", "eV": {"r²SCAN": 0.18, "HSE06": 0.18, "PBEsol": 0.14}, "initial-state_part_in_r²SCAN_eV": 0.73, "final-state_part_in_r²SCAN_eV": -0.55}], "in_r²SCAN": {"bader_charge_without_and_with_the_hole_e": [0.35, -0.73], "species'_gain_of_bader_electrons_with_the_hole": 0.08, "correction_for_the_hole's_images_already_included_eV": 2.42}}, {"line": "C 1s", "atom": "C4", "which_is": "C in C4H12NSi, bonded to 3 H and C", "atoms_like_it_with_itself": 3, "bond_lengths_ang": {"H": [1.09, 1.09, 1.09], "C": [1.52]}, "height_over_the_clean_face's_outermost_heavy_atom_ang": -0.3, "binding_energy_eV": {"r²SCAN": 289.99, "HSE06": 290.02, "PBEsol": 289.97}, "shifts": [{"from": "free SiH2(NHtBu)2's C bonded to 3 H and C", "eV": {"r²SCAN": -0.17, "HSE06": -0.16, "PBEsol": -0.21}, "initial-state_part_in_r²SCAN_eV": 0.47, "final-state_part_in_r²SCAN_eV": -0.64}], "in_r²SCAN": {"bader_charge_without_and_with_the_hole_e": [0.04, -1.11], "species'_gain_of_bader_electrons_with_the_hole": 0.06, "range_of_the_like_atoms'_initial-state_shifts_from_this_one_eV": [-0.06, 0.16], "correction_for_the_hole's_images_already_included_eV": 2.35}}, {"line": "O 1s", "atom": "O5", "which_is": "surface O bonded to Si, and to Si of the species", "atoms_like_it_with_itself": 1, "bond_lengths_ang": {"Si": [1.61], "species Si": [1.64]}, "height_over_the_clean_face's_outermost_heavy_atom_ang": -0.4, "binding_energy_eV": {"r²SCAN": 538.03, "HSE06": 538.0, "PBEsol": 538.03}, "shifts": [{"from": "the substrate's own line", "eV": {"r²SCAN": -0.17, "HSE06": -0.17, "PBEsol": -0.13}, "initial-state_part_in_r²SCAN_eV": -0.22, "final-state_part_in_r²SCAN_eV": 0.05}], "in_r²SCAN": {"bader_charge_without_and_with_the_hole_e": [-1.63, -0.9], "correction_for_the_hole's_images_already_included_eV": 2.3}}], "agreement_of_the_functionals": {"shifts_whose_sign_they_agree_on": 6, "shifts_whose_sign_they_disagree_on": 0, "their_mean_span": "0.07 eV, or 11% of the shifts' mean size"}, "clean_face's_top_atoms'_binding_energies_in_r²SCAN_eV": ["O bonded to H and Si, 0.0 Å deep: 537.80", "O bonded to H and Si, 0.4 Å deep: 538.92", "Si bonded to 4 O, 1.7 Å deep: 108.88", "O bonded to 2 Si, 2.8 Å deep: 538.15"], "structure": {"about": "In Å, with z along the outward normal. The atoms with lines are numbered, and the rest of the species and the slab's nearest atoms follow.", "cell_ang": [[12.048, 0.0, 0.0], [-0.184, 12.041, 0.0], [0.0, 0.0, 23.0]], "atoms": ["Si1 0.00 0.00 0.00", "N2 1.03 1.16 -0.81", "C3 2.34 1.58 -0.19", "C4 2.89 2.76 -0.97", "O5 -0.57 -1.05 -1.12", "H -1.14 0.72 0.62", "H 0.72 -0.79 1.02", "C 2.06 2.00 1.25", "C 3.34 0.42 -0.25", "H 3.06 2.50 -2.01", "H 2.20 3.61 -0.93", "H 3.84 3.09 -0.55", "H 1.33 2.81 1.28", "H 1.70 1.17 1.86", "H 2.98 2.36 1.71", "H 3.52 0.12 -1.28", "H 2.99 -0.44 0.32", "H 4.31 0.73 0.17", "H 1.21 0.88 -1.77", "Si -1.52 -1.22 -2.40", "H 0.02 2.56 -0.99", "O 1.93 2.62 -4.25", "O -1.09 -0.09 -3.47", "O -1.29 -2.73 -2.99", "O -3.06 -0.93 -2.03", "O -0.67 3.30 -1.04", "O 2.19 5.25 -3.20", "O 0.41 5.75 -1.44", "H -2.49 2.96 -0.97", "Si -0.59 4.59 -2.01", "O 2.16 -0.03 -4.64", "Si 1.41 4.17 -4.14", "O -4.59 0.85 -0.69", "O -5.59 -1.21 -1.92", "Si 1.39 6.50 -2.50", "O 3.18 -2.36 -3.60", "Si 1.53 1.36 -5.22", "O -0.09 4.17 -3.53"]}, "run_times": ["the ground state of a slab in VASP, in PBEsol and then r²SCAN and then HSE06, with its answer to a field (118 atoms): 1,142 s on 16 vCPUs (AMD EPYC).", "a core hole of a slab in VASP, in PBEsol and then r²SCAN and then HSE06, 5 runs (118 atoms): 732 to 1,003 s each on 16 vCPUs (AMD EPYC)."]}